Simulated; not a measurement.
{"formula": "Ti2SnO6", "space_group": "P-31m", "property": "point defect", "of": {"defect": "Nb on Ti's site"}, "method": {"name": "HSE06 supercell at one k-point, with the atoms held where r²SCAN left them after a search in PBEsol, and corrected for its size", "program": "VASP 6.6.1, with our DFT code for the band gap and the permittivities, and pydefect 0.10.1 for the correction", "known_error": "Twenty donors' levels were 0.13 eV from measured ones on average, but the eight deeper than 0.1 eV were 0.3 off and the worst 1.2."}, "notes": ["Charges from +1 to −1 were calculated, in a supercell of 72 atoms whose images lie 10.0 Å apart. There, at one mean-value k-point, away from Γ, VASP relaxed nine defect structures with PBEsol, and then, with r²SCAN, the best at each charge that the defect held. A relaxation stops, often at its first step in the second functional, once it is predicted to gain under 4 meV more in the first or 8 meV in the second, and that gain is counted. One that runs out of steps may have up to 50 meV left. The size correction (after Kumagai and Oba) uses a static permittivity of 18 to 58 by axis.", "Only the nearest neighbours are listed, so longer bonds may be left out.", "A shallow level's depth isn't the hybrid's own, since the model takes its mass and permittivity from the study in r²SCAN. In such a compound of Ti, HSE06's gap may be too wide as well as too narrow, and the levels' depths err with it.", "The remaining notes are on the crystal's structure and ground state.", "The gap in r²SCAN is typically 20 to 30% too narrow, by our tests."], "caution": "Some of these results are doubtful; see the notes after them.", "structure": {"cell": {"a": 5.012, "c": 4.449}, "sites": [["Ti", "2c", "1/3", "2/3", 0], ["Sn", "1b", 0, 0, 0.5], ["O", "6k", 0.3435, 0, 0.2356]], "relaxed_in": "r²SCAN", "starting_structure": "a calculated one from the Alexandria database"}, "values": {"host_band_gap_eV": 3.47, "stable_charges": [1, 0], "transition_levels": [{"charges": "+1/0", "above_valence_band_eV": 3.47, "below_conduction_band_eV": 0.0, "kind": "shallow donor"}]}, "ground_state": {"method": "r²SCAN", "program": "our DFT code", "energy_above_hull_meV_per_atom": 45, "magnetic_order": "none"}, "notes_on_the_results": {"notes": ["VASP then ran HSE06 on two of the defect's structures and on the perfect cell, with the atoms held. Those are the states that were stable in r²SCAN or might become so, with any other spin that lay lowest in PBEsol but that neither of the two could hold, and the hybrid hasn't tested any other charge. The valence-band top is the perfect cell's highest level, moved by r²SCAN's step from its k-point to the true top, and the gap of 3.5 eV is HSE06's by our DFT code. These values leave out spin–orbit coupling, which hardly changes the ground state's gap.", "As the Fermi level rises through the gap, the defect's charge goes from +1 to 0. (+1/0) is shallow: no deeper state of its electron was found, and a hydrogen-like model with a calculated band mass of 0.87 free-electron masses binds it by under 0.01 eV. No negative state was found to be stable in the gap.", "Counting from the valence-band top, the study from r²SCAN's energies, in the same gap, has (+1/0) shallow, under 0.01 eV from the conduction-band bottom by a hydrogen-like model.", "At a charge of +1, it has 6 O at 1.99 Å, where Ti had 6 O at 1.95 Å.", "Where Nb has a partly filled d or f shell, its levels are less sure, since its structures and spins come from semilocal functionals, and a hybrid too can misplace such a shell. At a charge of −1 the extra electrons spread widely from each of the search's usual starting structures that settled in PBEsol, whose conduction band lies too low. So three distorted starting structures were relaxed again at a k-point where that band lies 0.12 eV higher. None gave a settled structure with those electrons localised in the gap. A DX centre isn't ruled out."]}, "run_times": {"this_property": ["Our DFT code, r²SCAN single point (9 atoms, 5×5×5 k-mesh): 5 s on 4 vCPUs (Intel Xeon 6975P-C).", "Our DFT code, HSE06 single point with band energies (9 atoms, 5×5×5 k-mesh, bands at 5 k-points): 22 s on 16 vCPUs (AMD EPYC).", "Our DFT code, r²SCAN single point with band energies (9 atoms, 252 k-points, bands at 4 k-points): 5 s on 4 vCPUs (Intel Xeon 6975P-C).", "Our DFT code, r²SCAN DFPT Γ-point phonons, permittivity and Born charges with their ground state (9 atoms, 150 k-points, further k-points of its own for the field's response): 42 s on 4 vCPUs (Intel Xeon 6975P-C).", "pydefect, finite-size charge corrections, 11 runs: 2 to 3 s each on 4 vCPUs, summing to 26 s.", "Its runs, timed or not, include those on the perfect crystal, and the semilocal search for the defect's structures."]}}